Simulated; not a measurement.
{"formula": "NaScAs2O7", "space_group": "C2", "property": "Bader charges", "method": {"name": "r²SCAN, with Bader's analysis of the density", "program": "our DFT code", "known_error": "In our tests on over 100 crystals, our DFT code's and VASP's mean charges of an element differed by 0.01 e in the median, and by about 0.3 e at most, in perchlorates, where our DFT code's match a calculation with all the electrons."}, "notes": ["A Bader charge is not an oxidation state: in a salt it's usually smaller, and in an alloy it also counts how the atoms share the space.", "Our own script averages the atoms' charges, and gives any maximum of the density on a bond between two like atoms of a non-metal or metalloid to those atoms.", "The remaining notes are on the crystal's structure and ground state.", "The gap in r²SCAN is typically 20 to 30% too narrow, by our tests."], "structure": {"cell": {"a": 6.959, "b": 8.74, "c": 4.828, "beta": 101.97}, "sites": [["Na", "2a", 0, 0, 0], ["Sc", "2a", 0, 0.3851, 0], ["As", "4c", 0.2143, 0.7162, 0.414], ["O", "2b", 0, 0.7925, 0.5], ["O", "4c", 0.123, 0.2051, 0.2807], ["O", "4c", 0.1685, 0.5476, 0.2535], ["O", "4c", 0.2384, 0.3531, 0.8039]], "relaxed_in": "r²SCAN", "starting_structure": "a calculated one from the Materials Project"}, "values": {"mean_charges_e": {"Na": 0.9, "Sc": 2.2, "As": 2.88, "O": -1.27}, "mean_basin_volumes_Å3": {"Na": 8.5, "Sc": 8.5, "As": 7.5, "O": 15.9}}, "ground_state": {"method": "r²SCAN", "program": "our DFT code", "energy_above_hull_meV_per_atom": 0, "magnetic_order": "none"}, "run_times": {"this_property": ["Our DFT code, r²SCAN single point with Bader charges (11 atoms, 288 k-points): 34 s on 4 vCPUs (AMD EPYC)."]}}